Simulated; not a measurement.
{"formula": "Ag6SiO4(SeO4)", "space_group": "I4_1/amd", "property": "vacancy", "of": {"defect": "Se vacancy", "charge": 0}, "method": {"name": "r²SCAN supercell, relaxed in a fixed cell", "program": "dft", "known_error": "In 25 pure metals the vacancy's energy was 0.3 eV from the measured one on average and up to 1.1 eV off; no alloy or metallic compound was checked, and of magnetic compounds only two oxides, whose O vacancies were 0.3 and 0.9 eV too high."}, "notes": ["It is in a supercell of 64 atoms that repeats every 9.9 Å.", "In the compound the chemical potential of Se is at most its element's, and wherever it is lower, the vacancy costs less by as much.", "The remaining notes are on the crystal's structure and ground state.", "r²SCAN puts Cu's and Ag's filled d levels too high, so such a compound's gap is typically 0.8 to 1.5 eV too narrow, and can close."], "caution": "Some of these results are doubtful; see the notes after them.", "values": {"formation_energy_with_its_atom_put_in_its_element_eV": 5.32, "the_same_with_no_atom_moved_eV": 10.36, "element_as": "trigonal Se (space group P3_121)", "change_of_net_moment_muB": null}, "structure": {"origin_choice": 2, "cell": {"a": 7.024, "c": 18.122}, "sites": [["Ag", "8e", 0, 0.25, 0.111], ["Ag", "16f", 0.2022, 0, 0], ["Si", "4a", 0, 0.75, 0.125], ["Se", "4b", 0, 0.25, 0.375], ["O", "16h", 0, 0.057, 0.4268], ["O", "16h", 0, 0.0577, 0.8231]], "relaxed_in": "r²SCAN", "starting_structure": "a guess, made by putting other elements into another crystal's structure, and relaxing or resizing it with learned potentials"}, "ground_state": {"method": "r²SCAN", "program": "dft", "energy_above_hull_meV_per_atom": 0, "magnetic_order": "none"}, "notes_on_the_results": {"notes": ["Relaxing moves the nearest atoms: 4 O by 0.28 to 0.56 Å inwards. That counts only the distance from the site, and the whole move is up to 2.04 Å. The distances that shorten by 0.4 Å or more, to under 3.6 Å, are 2 O–O from 2.68 to 1.28 Å, 1 Ag–O from 3.73 to 2.44 Å, 1 Ag–O from 3.73 to 2.68 Å, 2 Ag–O from 3.73 to 2.99 Å, 1 Ag–O from 3.73 to 3.17 Å, 1 O–O from 2.68 to 2.04 Å and 12 more, which may include new bonds.", "The defect shifts the Fermi level of so small a cell, so the energy can lie 0.5 eV above a lone defect's.", "A learned potential (PET-OMat) gave DFT its first guess. It also pushed the atoms around this vacancy to look for other minima, and the lowest that it reached in that way led DFT to the form that counts. Such a search can miss a still lower one. Also relaxed: the same site from its first guess, 0.22 eV higher (its largest move is O's 0.95 Å and its shortest new contact is O–O at 1.28 Å). That comparison is only on the relaxation's coarser k-points.", "It came out with a moment of 0.8 μB, which isn't settled, since r²SCAN gives false moments to some non-magnetic metals."]}, "run_times": {"this_property": ["The learned potential PET-OMat, relaxations of a supercell with a vacancy (63 atoms, 1 defect position): 2.2 min on 16 vCPUs (AMD EPYC).", "r²SCAN relaxation in a fixed cell, 7 runs (16 k-points): from 39 s (63 atoms, 4 steps) to 4.5 min (63 atoms, spin-polarised, 9 steps) on 16 vCPUs, summing to 12 min.", "r²SCAN single point, 9 runs: from 46 s (32 atoms, 360 k-points) to 15 min (63 atoms, 180 k-points, spin-polarised) on 16 vCPUs (Intel Xeon), summing to 29 min.", "r²SCAN single point (32 atoms, 32 k-points): 26 s on 4 vCPUs (Intel Xeon).", "Together these used 12 vCPU-hours.", "Its runs, timed or not, include those on the perfect crystal, but not any shared ones behind its element's energy."]}}